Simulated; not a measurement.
{"formula": "AgAsS2O8", "space_group": "R-3", "property": "Bader charges", "method": {"name": "r²SCAN, with Bader's analysis of the density", "program": "our DFT code", "known_error": "In our tests on over 100 crystals, our DFT code's and VASP's mean charges of an element differed by 0.01 e in the median, and by about 0.3 e at most, in perchlorates, where our DFT code's match a calculation with all the electrons."}, "notes": ["A Bader charge is not an oxidation state: in a salt it's usually smaller, and in an alloy it also counts how the atoms share the space.", "Our own script averages the atoms' charges, and gives any maximum of the density on a bond between two like atoms of a non-metal or metalloid to those atoms.", "The remaining notes are on the crystal's structure and ground state.", "r²SCAN puts Cu's and Ag's filled d levels too high, so such a compound's gap is typically 0.8 to 1.5 eV too narrow, and can close."], "structure": {"cell": {"a": 4.82, "c": 21.869}, "sites": [["Ag", "3a", 0, 0, 0], ["As", "3b", 0, 0, 0.5], ["S", "6c", 0, 0, 0.2491], ["O", "6c", 0, 0, 0.3154], ["O", "18f", 0.002, 0.2925, 0.2255]], "relaxed_in": "r²SCAN", "starting_structure": "a calculated one from the Alexandria database"}, "values": {"mean_charges_e": {"Ag": 0.81, "As": 1.94, "S": 4.04, "O": -1.35}, "mean_basin_volumes_Å3": {"Ag": 19.3, "As": 11.3, "S": 3.5, "O": 13.6}}, "ground_state": {"method": "r²SCAN", "program": "our DFT code", "energy_above_hull_meV_per_atom": 73, "magnetic_order": "none"}, "run_times": {"this_property": ["Our DFT code, r²SCAN single point with Bader charges (12 atoms, 256 k-points): 20 s on 4 vCPUs (AMD EPYC)."]}}